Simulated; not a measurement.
{"formula": "ScVO3", "space_group": "R-3", "property": "lattice thermal conductivity", "of": {"temperature_K": 600}, "method": {"name": "the phonons' Boltzmann equation with three-phonon, four-phonon and isotope scattering but none by spins, and wave-like tunnelling between branches, on forces from r²SCAN+U", "program": "The DFT code, phono3py 4.13 and FourPhonon 1.3, with our own scripts for the force constants", "known_error": "Our test against measurement left out runs that failed such a check."}, "notes": ["The crystal is taken as perfectly ordered, and any mixing of its elements on one kind of site, as in a solid solution, would usually lower the conductivity, and greatly if their masses differ widely.", "The forces are those of the ferromagnetic state that was calculated, at 0 K. Heat that the spins carry is left out, and so is their scattering of phonons. That scattering would lower the lattice's part, above all where the spins are disordered. In our test at 300 K, MnF₂, MnO and MnTe, and NiO and Fe₂O₃ with a U, came out at 0.7 to 1.4 times their measured conductivities, but Cr₂O₃ at 3.4 times.", "Wavevectors q are in the reciprocal axes of the conventional cell.", "The remaining notes are on the crystal's structure and ground state.", "In our tests on oxides, the gap in r²SCAN with a U missed measured ones by 0.5 eV on average, and was about as often too wide as too narrow.", "r²SCAN+U can choose the wrong magnetic order, or give one to a crystal that really has none."], "caution": "Some of these results are doubtful; see the notes after them.", "structure": {"cell": {"a": 5.197, "c": 14.026}, "sites": [["Sc", "6c", 0, 0, 0.1405], ["V", "6c", 0, 0, 0.3491], ["O", "18f", 0.0092, 0.3042, 0.2522]], "relaxed_in": "r²SCAN+U (U = 1 eV on V)", "starting_structure": "a calculated one from the Alexandria database"}, "values": {"conductivity_W_per_m_K": null}, "ground_state": {"method": "r²SCAN+U", "program": "dft", "energy_above_hull_meV_per_atom": 46, "magnetic_order": "ferromagnetic", "kind_of_order_is_decided_in_this_method": false}, "notes_on_the_results": {"notes": ["The conductivity isn't settled, since the fitted force constants miss the cubic forces by 28.6%, where the limit is 25%. That is a failure of the fit, which in a magnet or a metal can come of the electrons changing their state as the atoms move.", "The solution itself came to 4.82 W/(m K), as a mean over directions. That and the figures below may be far off, and count as no values. The force constants were fitted to the forces in 142 randomly displaced supercells, with Born charges found by perturbation theory with PBEsol+U, on the crystal as relaxed in that, with a U of 2.4 eV on V.", "By direction, the solution came to 4.67 W/(m K) in the plane of a and b, and 5.11 along c.", "The heat capacity is 3.53 MJ/(m³ K). In displacements as large as classical thermal motion's, the cubic forces are 22% of the harmonic ones. The strongest bonds set that figure, which says little of a loosely held atom. Over all the modes, most of which carry little heat, the phonons' widths are on average 4.8% of their frequencies. Four-phonon collisions make 6% of the scattering of those that carry the heat.", "Half of the heat is carried by phonons below 104 cm⁻¹, and nine tenths below 288, in a spectrum that reaches 686. Half is carried by free paths of over 10 nm, in modes that hold 1.0% of the heat capacity. Half is carried by phonons that are faster than 4.1 km/s, and half by those that live longer than 2.1 ps. These medians follow whichever modes still carry the heat, so more scattering can raise them.", "By frequency, in steps of 50 cm⁻¹ from zero, the shares of the heat are 15, 33, 22, 10, 7, 5, 3 and 2%, with 4% above 400. By branch, counted from the lowest at each wavevector, the first 6 carry 17, 33, 25, 2, 4 and 3%, and the other 24 together 16%.", "These are the 8 modes with the largest shares of the heat on this mesh of 1,089 wavevectors, each with its number of equivalent wavevectors, its frequency, speed and lifetime, and their joint share: branch 3 at q = (1/11, 0, 0), ×6, 58 cm⁻¹, 8.5 km/s, 8.2 ps, 5.2%; branch 3 at q = (0, 0, 1/3), ×2, 64 cm⁻¹, 7.9 km/s, 14 ps, 3.6%; branch 2 at q = (1/11, 0, 1/3), ×6, 45 cm⁻¹, 4.4 km/s, 20 ps, 3.4%; branch 2 at q = (1/11, 0, 0), ×6, 30 cm⁻¹, 4.5 km/s, 19 ps, 3.4%; branch 2 at q = (0, 1/11, 1/3), ×6, 48 cm⁻¹, 4.6 km/s, 15 ps, 2.9%; branch 3 at q = (1/11, 0, 1/3), ×6, 88 cm⁻¹, 8.1 km/s, 4.7 ps, 2.8%; branch 1 at q = (1/11, 0, 0), ×6, 26 cm⁻¹, 4.0 km/s, 12 ps, 1.7%; branch 3 at q = (0, 1/11, 1/3), ×6, 85 cm⁻¹, 7.8 km/s, 3.1 ps, 1.7%. The modes nearest Γ also stand for the longer waves that the mesh misses, so their shares, and those of the lowest frequencies, depend on the mesh.", "It would be 6% higher without four-phonon scattering, the same with one isotope of each element, and the same by relaxation times, which treat every collision as resisting the flow. Tunnelling between modes gives 20% of it, or 0.96 W/(m K), which is left out of the shares of the heat above. Our own correction for the longest sound waves, which phono3py's mesh samples poorly, gives 10% of the conductivity. In grains of 100 nm, whose walls scatter every phonon, it is 4.10 W/(m K), or 85% as much. Of the heat in those grains, tunnelling aside, half is carried below 121 cm⁻¹ and nine tenths below 314, and the lowest three branches carry 70%. With the bulk crystal's tunnelling, the conductivity within such a grain is 4.07 W/(m K) along a, 4.07 along b and 4.17 along c. Tunnelling isn't calculated again for the mean values without four-phonon scattering, with one isotope of each element and in grains, but is held at 0.96 W/(m K).", "By the fitted force constants, the lowest optical mode at Γ is 215 cm⁻¹, moving the atoms mostly along c, with 51% of its kinetic energy on Sc and 47% on V; and the lowest mode of the waves that double the cell, at q = (1/2, 0, 1/2), is 133 cm⁻¹, with 37% of its kinetic energy on V, 35% on O and 28% on Sc.", "At 600 K its phonons are strongly damped. Heat then also shifts their frequencies, which is left out, and can change the value by a third or more.", "A separate calculation of its harmonic spectrum, by frozen waves, found no imaginary mode at its own wavevectors.", "The remaining notes are on the crystal's structure and ground state.", "Another structure of this formula, one from the Materials Project in space group Pnma, lies 11 meV per atom below the crystal.", "The magnetic order is undecided, since the lowest states are too close to rank with confidence.", "The gap depends on the order: in r²SCAN+U and on the same k-points, another state, with opposed spins and no net moment, has a gap that is 0.26 eV wider."]}, "run_times": {"this_property": ["Drawing of randomly displaced supercells: 1 s on 4 vCPUs (Intel Xeon).", "r²SCAN+U single point, 146 runs (spin-polarised): from 22 s (30 atoms, 18 k-points) to 4.8 min (50 atoms, 16 k-points) on 16 vCPUs (AMD EPYC), summing to 2.2 h.", "PBEsol+U single point, 5 runs (10 atoms, spin-polarised): from 10 s (98 k-points) to 11 s (4×4×4 k-mesh, light settings) on 4 vCPUs (AMD EPYC), summing to 53 s.", "PBEsol+U search for the lowest filling of the orbitals, 2 runs (10 atoms, spin-polarised, light settings): 4 s (3×3×3 k-mesh) and 19 s (25 k-points) on 4 vCPUs (AMD EPYC).", "PBEsol+U relaxation (10 atoms, 98 k-points, spin-polarised, 6 steps): 21 s on 4 vCPUs (AMD EPYC).", "PBEsol+U single point with band energies, 2 runs (10 atoms, 7×7×7 k-mesh, spin-polarised): 10 s (bands at 18 k-points) and 24 s (bands at 93 k-points) on 4 vCPUs (AMD EPYC).", "PBEsol+U DFPT permittivity and Born charges with their ground state (10 atoms, 6×6×6 k-mesh, 6×6×6 k-mesh for the field's response in a reduced basis, 800-point k-mesh for the sum of the electric susceptibility, spin-polarised): 2.6 min on 16 vCPUs (AMD EPYC).", "phono3py and FourPhonon, phonon Boltzmann transport with three-phonon scattering and randomly sampled four-phonon processes, after a fit of force constants to given forces (10 atoms, 1,089 three-phonon q-points): 3.7 min on 16 vCPUs (AMD EPYC).", "Together these used 38 vCPU-hours."]}}